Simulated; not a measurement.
{"formula": "Sr4Au3Ge", "space_group": "Pmm2", "property": "optical response and colour of a metal", "method": {"name": "r²SCAN", "program": "dft", "known_error": "In our tests on 21 metals, its reflectance near 633 nm missed the measured one by 4 percentage points in the median, but by 19 to 28 in copper, TiN and AuAl₂, and in an earlier test by 38 in VN."}, "notes": ["The spectrum is that of independent particles, without local fields or spin–orbit coupling. The free electrons' damping isn't calculated, but taken as 0.1 eV. The transitions between bands are smeared by 0.1 eV, and their lifetimes, which would smooth peaks and dips, are left out.", "A reflectance is a flat surface's at normal incidence, and the colour is that of its mirror reflection in daylight. They and ε are means over polarisations. The film is free-standing and has that mean ε, and the sunlight is AM1.5G. The sphere is far smaller than the wavelength, and a value for a range is a mean over photon energy.", "r²SCAN puts the filled d bands of Au too high, so any transitions from them begin too low, in a true metal by some tenths of an eV.", "The lowest plasmon is taken as the first energy at which ε₁ rises through zero with an ε₂ under 2, or under 5 if that zero is sharp. The strongest peak of energy loss can lie far higher. Over 8 eV ε₁ often grazes zero, so the plasmon can be many eV wide, and another zero could have counted. Its energy hasn't been tested against measurement."], "structure": {"cell": {"a": 4.349, "b": 4.655, "c": 11.648}, "sites": [["Sr", "1a", 0, 0, 0], ["Sr", "1b", 0, 0.5, 0.2707], ["Sr", "1c", 0.5, 0, 0.4926], ["Sr", "1d", 0.5, 0.5, 0.7779], ["Au", "1a", 0, 0, 0.7104], ["Au", "1b", 0, 0.5, 0.56], ["Au", "1c", 0.5, 0, 0.2087], ["Ge", "1d", 0.5, 0.5, 0.0603]], "relaxed_in": "r²SCAN", "starting_structure": "a calculated one from the Alexandria database"}, "values": {"unscreened_plasma_energy_of_free_electrons_eV": 3.04, "least_unscreened_plasma_energy_over_polarisations_eV": 2.24, "polarisation_of_plasmon_and_onset": "along a", "lowest_plasmon_eV": 10.9, "interband_onset_eV": null, "reflectance_percent": {"450 nm": 36, "550 nm": 40, "633 nm": 47, "650 nm": 48}, "permittivity_at_633_nm": {"ε1": -2.4, "ε2": 10}, "interband_ε2": {"0.5 eV": 36, "0.75 eV": 34, "1 eV": 26, "1.25 eV": 18, "1.5 eV": 14, "2 eV": 9.9, "3 eV": 7.5, "5 eV": 4.9}, "plasmonic_quality_−ε1/ε2_at_633_nm": 0.23, "colour_CIELAB": {"L*": 70, "a*": 6, "b*": 6, "C*": 9}, "sunlight_absorbed_by_an_opaque_piece_percent": 48, "daylight_through_a_10_nm_film_percent": 48, "width_of_hyperbolic_range_eV": 0.0, "absorption_of_a_small_sphere_in_water_um2_per_um3": {"400 to 700 nm": 28, "700 to 1350 nm": 9.4}, "mean_interband_ε2_from_800_to_2500_nm": 25}, "ground_state": {"method": "r²SCAN", "program": "dft", "energy_above_hull_meV_per_atom": 52, "magnetic_order": "none"}, "notes_on_the_results": {"notes": ["The free electrons' plasma energy is 3.04 eV (3.5 along a, 3.2 along b and 2.2 along c). The plasmon is given for light polarised along a, where the crystal conducts best. That polarisation's ε₁ first rises through zero at 2.27 eV, but with an ε₂ of 4.9 that is too damped to count as a plasmon. With such a loss a zero counts only if its width is under a fifth of its energy, and this one's width is 2.21 eV. The lowest zero that is sharp, or has little loss, is the plasmon at 10.90 eV. By axis, the lowest plasmons are: none under 8 eV (a zero at 2.27 eV is too damped) along a, 7.96 eV (a zero at 2.25 eV is too damped) along b and 4.12 eV (a zero at 0.31 eV is too damped) along c.", "Up to 8 eV, the mean ε₂ of the transitions between bands has a local peak of 6.3 at 4.7 eV. For light polarised along a, the ε₂ of the transitions between bands is already over 1 at 0.3 eV, the lowest energy that is looked at, so no onset is given. A clear window, in which it stays under 1 just above the plasmon, is looked for only where the plasmon lies under 5 eV.", "At 633 nm, by axis, ε is −1.8 + 4.8i along a, −1.5 + 10i along b and −3.8 + 16i along c. Depending on the polarisation, it reflects 41% along a, 46% along b and 55% along c, a contrast of 15 points by the unrounded values.", "Between 0.5 and 5 eV, a small sphere of it in water absorbs with its most prominent peak at 3.94 eV, where its cross-section for each volume is 67 μm² per μm³ and ε is −1.5 + 3.7i for the polarisation that absorbs most. By 5 eV that cross-section has risen further, to 81. The sphere's plasmon needs ε₁ near −3.5 and a small ε₂.", "From 2.82 eV to 6.01 eV, ε₁ is negative for one polarisation and positive for another, and that is the widest of several such stretches. But to count as hyperbolic it has to be larger in size than ε₂ in both, and no such range is 0.05 eV wide. Within that stretch it comes nearest at 3.84 eV, where ε is 2.4 + 3.5i along a, −2.7 + 5.5i along b and −2.4 + 4.7i along c."]}, "run_times": {"this_property": ["r²SCAN single point with independent-particle optics (8 atoms, 240 k-points, 60-point k-mesh for the optics, 141 bands, k·p interpolation between the k-points): 1.7 min on 4 vCPUs (Intel Xeon)."]}}